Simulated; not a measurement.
{"formula": "CsGdMgS3", "space_group": "Cmcm", "property": "relaxed structure and formation energy", "method": {"name": "r²SCAN+rVV10", "program": "dft"}, "notes": ["A learned potential took the relaxation's first steps, and DFT finished it. No distortion of lower symmetry was looked for, except any that an order of spins or orbitals brings, so the crystal may be unstable against one.", "The hull is built from a list of measured and predicted phases of these elements, in the same method. Most of those were relaxed by a learned potential and then loosely by DFT, which in a few left the potential's cell as it was.", "A label such as S1 counts that element's sites, in the structure's order.", "Our list of phases has no other structure of this formula, so none was compared.", "Its gap is called direct or indirect in the zone of the magnetic cell, which is twice as large as the crystal's primitive cell and folds its bands.", "The gap in r²SCAN+rVV10 is typically 20 to 30% too narrow, by our tests.", "r²SCAN+rVV10 can choose the wrong magnetic order, or give one to a crystal that really has none."], "values": {"formation_energy_eV_per_atom": -1.951, "energy_above_hull_meV_per_atom": 42, "cohesive_energy_eV_per_atom": 4.64, "band_gap_eV": 3.2, "gap_is_direct": false, "least_direct_gap_eV": 3.24, "density_g_per_cm3": 4.0, "volume_Å3_per_atom": 28.39, "magnetic_order": "antiferromagnetic", "kind_of_order_is_decided_in_this_method": true, "net_moment_μB_per_formula_unit": 0.0, "dimensions_of_bonding": 3, "is_polar": false, "nearest_neighbours_Å": {"Mg–S": 2.4, "Gd–S": 2.78, "Cs–S": 3.54}, "neighbours": {"Cs": "8 S (2 at 3.54, 4 at 3.70 and 2 at 3.79 Å)", "Gd": "6 S (4 at 2.78 and 2 at 2.81 Å) [GdS₆ octahedron, angles 84 to 96°]", "Mg": "4 S (2 at 2.40 and 2 at 2.47 Å) [MgS₄ tetrahedron, angles 105 to 123°]", "S1": "2 Mg at 2.47 Å (113° apart), 2 Gd at 2.81 Å and 2 Cs at 3.54 Å", "S2": "1 Mg at 2.40 Å, 2 Gd at 2.78 Å and 3 Cs (2 at 3.70 and 1 at 3.79 Å)"}, "shortest_distances_of_other_pairs_Å": {"Gd–Mg": 3.46, "Cs–Mg": 3.96}, "lowest_mixture_of_other_formulas": [{"formula": "CsGdS2", "space_group": "P6_3/mmc", "share_of_atoms": 0.667, "formation_energy_eV_per_atom": -2.139}, {"formula": "MgS", "space_group": "Fm-3m", "share_of_atoms": 0.333, "formation_energy_eV_per_atom": -1.699, "structure_is_from": "the Materials Project"}], "energy_above_that_mixture_meV_per_atom": 42}, "structure": {"cell": {"a": 4.123, "b": 15.237, "c": 10.847}, "sites": [["Cs", "4c", 0, 0.2632, 0.25], ["Gd", "4a", 0, 0, 0], ["Mg", "4c", 0, 0.5415, 0.25], ["S", "4c", 0, 0.9519, 0.25], ["S", "8f", 0, 0.3838, 0.5557]], "relaxed_in": "r²SCAN+rVV10", "before_relaxation": {"source": "a calculated one from the Open Quantum Materials Database", "space_group": "Cmcm", "cell": {"a": 4.153, "b": 15.621, "c": 10.896}, "sites": [["Cs", "4c", 0, 0.2595, 0.25], ["Gd", "4a", 0, 0, 0], ["Mg", "4c", 0, 0.5362, 0.25], ["S", "4c", 0, 0.9491, 0.25], ["S", "8f", 0, 0.3877, 0.5581]]}}, "notes_on_the_results": {"notes": ["Through its 6 S, Gd shares edges with 2 Gd and 4 Mg, and corners with 2 Gd (Gd–S–Gd 150°). Through its 4 S, Mg shares edges with 4 Gd, and corners with 2 Mg (Mg–S–Mg 113°). That count leaves out Cs.", "The formation energy is relative to bcc Cs, ferromagnetic hcp Gd, hcp Mg and orthorhombic S₈."], "on_the_method": {"known_error": "On compounds with a large volume per atom in our tests, it missed measured formation enthalpies by 0.06 eV per atom and volumes by 1.7% on average. Its competing phases and elements may have used any of our builds. Put on one zero, their energies agreed within 0.13 meV per atom in nine of ten, but about one magnetic run in fifty ended in another state."}}, "run_times": {"relaxation_and_ground_state": ["The learned potential PET-OMat, first guess at the structure, which DFT may not use (12 atoms): 9 s on 4 vCPUs (Intel Xeon).", "r²SCAN+rVV10 single point, 3 runs (12 atoms, 48 k-points, spin-polarised): from 21 s (light settings) to 42 s on 4 vCPUs (Intel Xeon), summing to 95 s.", "r²SCAN+rVV10 single point, 11 runs (spin-polarised): from 4 s (12 atoms, 48 k-points, light settings) to 25 s (24 atoms, 24 k-points, light settings) on 16 vCPUs, summing to 2.6 min.", "r²SCAN+rVV10 relaxation (12 atoms, 48 k-points, spin-polarised, 6 steps): 21 s on 16 vCPUs (Intel Xeon).", "r²SCAN+rVV10 single point with band energies, 2 runs (24 atoms, 72 k-points, spin-polarised): 44 s (bands at 38 k-points) and 1.9 min (bands at 68 k-points) on 16 vCPUs (Intel Xeon).", "Together these used 97 vCPU-minutes."]}}